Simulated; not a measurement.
{"formula": "MgTiWO6", "space_group": "P-31c", "property": "dielectric response", "method": {"name": "r²SCAN perturbation theory, at 0 K", "program": "dft"}, "notes": ["The indices and the reflectance, at normal incidence, hold well below the gap and above the vibrations, and the polarisability is by Clausius and Mossotti's relation. A single permittivity is a mean over directions, and the single index and the reflectance follow from the mean electronic permittivity. The principal indices are listed lowest first, and the birefringence is their spread.", "Tensors have x along a and y in the plane of a and b, and a Born tensor is that of the atom at its site's listed position, with a row for each direction of the field.", "The listed frequencies are harmonic, at Γ and transverse, with each degenerate set given once, and a negative one is imaginary. Stability away from Γ wasn't calculated.", "The values leave out spin–orbit coupling.", "The remaining notes are on the crystal's structure and ground state.", "In a wide-gap oxide of Ti, V, Nb, Ta, Mo or W, the gap in r²SCAN is typically 0 to 15% below the measured edge of absorption, by our tests."], "structure": {"cell": {"a": 5.034, "c": 9.008}, "sites": [["Mg", "2b", 0, 0, 0], ["Ti", "2c", "1/3", "2/3", 0.25], ["W", "2d", "2/3", "1/3", 0.25], ["O", "12i", 0.0059, 0.3557, 0.6345]], "relaxed_in": "r²SCAN", "starting_structure": "a calculated one from the Alexandria database"}, "values": {"static_permittivity": null, "electronic_permittivity": 4.98, "ionic_permittivity": null, "refractive_index": 2.23, "principal_refractive_indices": [1.885, 2.387, 2.387], "birefringence": 0.502, "reflectance_below_the_gap": 0.145, "electronic_polarisability_Å3_per_formula_unit": 13.5, "static_permittivity_tensor": null, "electronic_permittivity_tensor": [[5.7, 0, 0], [0, 5.7, 0], [0, 0, 3.55]], "born_charges_e": [{"site": "Mg", "mean": 2.67, "tensor": [[2.49, -0.18, 0], [0.18, 2.49, 0], [0, 0, 3.02]]}, {"site": "Ti", "mean": 5.28, "tensor": [[6.74, 0, 0], [0, 6.74, 0], [0, 0, 2.37]]}, {"site": "W", "mean": 7.32, "tensor": [[8.85, 0, 0], [0, 8.85, 0], [0, 0, 4.24]]}, {"site": "O", "mean": -2.54, "tensor": [[-3.49, -1.23, 0.06], [-1.13, -2.54, -0.64], [0.06, -0.68, -1.6]]}], "infrared_active_frequencies_cm-1": [-112, 182, 220, 241, 249, 252, 299, 367, 429, 443, 477, 589, 611, 660], "permittivity_that_each_adds": null, "other_optical_frequencies_cm-1": [-112, 80, 140, 206, 272, 319, 322, 362, 386, 399, 436, 444, 472, 589, 649, 657, 658, 730, 800, 800], "highest_polar_longitudinal_frequency_cm-1": 778}, "ground_state": {"method": "r²SCAN", "program": "dft", "energy_above_hull_meV_per_atom": 83, "magnetic_order": "none"}, "notes_on_the_results": {"notes": ["The static permittivity is too unsure to count as a result. A vibration at Γ is imaginary, at 112i cm⁻¹, so in r²SCAN the crystal would distort, unless zero-point motion or heat holds it. The ions' response holds only at a minimum. Moving the atoms along the vibration at 112i cm⁻¹ would lower the space group to P-3. From the electrons and the real vibrations alone, the static permittivity would be 70.3 in the plane of a and b and 9.95 along c, with a mean of 50.2. That leaves out a polar vibration that came out imaginary or at zero, so a real crystal's value may be far higher for a field along that vibration's dipole.", "The lowest optical vibration's kinetic energy is 52% W and 47% Ti, and the highest one's 100% O.", "The structure's symmetry forbids piezoelectricity."], "on_the_method": {"known_error": "In our tests against measurements, in r²SCAN, electronic permittivities under 5, in transition metals' compounds, were typically 10% off (4 crystals)."}}, "run_times": {"this_property": ["r²SCAN DFPT Γ-point phonons, permittivity and Born charges with their ground state (18 atoms, 48 k-points, further k-points of its own for the field's response): 42 s on 16 vCPUs (Intel Xeon)."]}}